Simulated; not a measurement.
{"formula": "SrThP2S8", "space_group": "P4_2/mbc", "property": "refractive index and optical absorption", "method": {"name": "r²SCAN+rVV10 by independent particles, moved to HSE06's gap, without excitons, local fields, phonons or spin–orbit coupling", "program": "dft", "known_error": "In our tests on 54 crystals with direct gaps over 1.2 eV, it missed the refractive index measured below the gap by 3% on average, while Abbe numbers were about a quarter too high, and absorption near the edge was often only half the measured."}, "notes": ["The onsets share the error of HSE06's gap. In our tests on 150 semiconductors to which it gave 1 to 4 eV, HSE06 missed the measured gap by 0.3 eV on average, and was up to about 1 eV too narrow in ionic ones.", "The remaining notes are on the crystal's structure and ground state.", "The gap in r²SCAN+rVV10 is typically 20 to 30% too narrow, by our tests."], "structure": {"cell": {"a": 11.064, "c": 9.702}, "sites": [["Sr", "4d", 0, 0.5, 0.25], ["Th", "4b", 0, 0, 0.25], ["P", "8h", 0.0353, 0.2414, 0], ["S", "8h", 0.136, 0.0833, 0], ["S", "8h", 0.1369, 0.3911, 0], ["S", "16i", 0.0712, 0.7638, 0.1725]], "relaxed_in": "r²SCAN+rVV10", "starting_structure": "a calculated one from the Materials Project"}, "values": {"refractive_index_at_long_wavelengths": 2.27, "electronic_permittivity": 5.17, "refractive_index_at_589_nm": 2.37, "refractive_index_at_589_nm_by_polarisation": {"across c": 2.35, "along c": 2.41}, "birefringence_at_long_wavelengths": 0.048, "birefringence_at_589_nm": 0.06, "abbe_number": 18, "onset_of_direct_absorption_at_1_per_μm_eV": 3.66, "onset_above_band_gap_eV": 0.3, "onset_of_direct_absorption_at_10_per_μm_eV": 4.26, "direct_absorption_at_589_nm_per_μm": 0, "efficiency_of_an_ideal_solar_cell_0.5_μm_thick_by_direct_absorption_percent": 0.8}, "ground_state": {"method": "r²SCAN+rVV10", "program": "dft", "energy_above_hull_meV_per_atom": 0, "magnetic_order": "none"}, "notes_on_the_results": {"notes": ["Every transition is moved up by 0.71 eV, which makes the least direct gap 3.37 eV, as in HSE06. That is also its band gap.", "The transition across r²SCAN+rVV10's least direct gap, at Γ, is forbidden or nearly so: its Kane energy 2|p|²/m is under 0.01 eV. The first transition at that point whose mean Kane energy is 1 eV or more lies 0.49 eV higher.", "Up to 10 eV, the mean ε₂, smoothed by 0.1 eV, has peaks of 7.0 at 5.9 eV and 8.4 at 7.8 eV."]}, "run_times": {"this_property": ["HSE06 single point with band energies (48 atoms, 4 k-points, bands at 3 k-points): 30 s on 32 vCPUs (AMD EPYC).", "r²SCAN+rVV10 single point with independent-particle optics (48 atoms, 3×3×3 k-mesh, 443 bands, k·p interpolation between the k-points): 79 s on 16 vCPUs (AMD EPYC).", "r²SCAN+rVV10 single point with independent-particle optics (48 atoms, 3×3×3 k-mesh, 1 k-point for the optics, 163 empty bands): 43 s on 16 vCPUs (AMD EPYC).", "Together these used 49 vCPU-minutes."]}}